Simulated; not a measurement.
{"formula": "V6SnSb", "space_group": "Pm-3", "property": "electron–phonon coupling and superconductivity", "method": {"name": "Harmonic phonons and their coupling to the electrons by linear response in r²SCAN, without spin–orbit coupling, and then the isotropic Eliashberg equations, with an assumed μ* of 0.13, the conventional value (arXiv:cond-mat/9604124), which we take at the phonons' root mean square energy", "program": "dft", "known_error": "In our tests on 39 superconductors it gave 0.3 to 5.5 times the measured transition temperature, and typically 1.3 times, on 20 its λ was typically 1.5 times the value inferred from experiment, and a few metals that hardly superconduct, or don't, got transitions of up to 12 K."}, "notes": ["The mesh of phonons stands for a supercell 15 Å wide. The electrons' smearing of 0.4 eV, with which the phonons were calculated, can hide a weak charge-density wave. For the sums over the Fermi surface, the phonons and their coupling were interpolated onto a much denser mesh.", "Spin fluctuations are left out, and if they are strong here they would lower the transition, or remove it.", "In our test, V and two compounds of Ni got three to five times their measured transitions, and other crystals that are rich in V, Cr or Ni may too.", "Our own script gets the gap at 0 K, which is Δ and not 2Δ, from the isotropic transition by Mitrović's fit, the coherence length from that gap, and the penetration depth from λ and the plasma energy, as means over directions for a crystal without defects."], "values": {"electron_phonon_coupling_lambda": 1.02, "lambda_by_the_element_that_moves": {"V": 0.74, "Sn": 0.12, "Sb": 0.16}, "three_lowest_branches_share_of_lambda_percent": 31, "most_strongly_coupled_share_of_the_zone_that_gives_half_of_lambda_percent": 25, "superconducting_temperature_K": 13, "superconducting_temperature_at_other_mu_star_K": {"0.10": 15, "0.16": 10}, "superconducting_temperature_anisotropic_K": 13, "superconducting_temperature_by_mcmillans_formula_K": 13, "superconducting_temperature_by_allen_and_dynes_formula_K": 14, "superconducting_gap_meV": 2.1, "gap_spread_percent": 55, "london_penetration_depth_nm": 94, "coherence_length_nm": 12, "sommerfeld_coefficient_with_phonon_enhancement_mJ_per_K2_per_mol_of_formula_units": 35, "states_of_both_spins_at_fermi_level_per_eV_per_atom": 0.92, "plasma_energy_eV": 3.0, "root_mean_square_fermi_speed_1e6_m_per_s": 0.24, "coupling_weighted_logarithmic_mean_phonon_energy_meV": 18, "coupling_weighted_root_mean_square_phonon_energy_meV": 23, "lambda_times_mean_square_phonon_energy_meV2": 550, "phonon_energy_below_which_half_of_lambda_lies_meV": 26, "highest_phonon_energy_meV": 34}, "structure": {"cell": {"a": 4.92}, "sites": [["V", "6f", 0.2534, 0, 0.5], ["Sn", "1a", 0, 0, 0], ["Sb", "1b", 0.5, 0.5, 0.5]], "relaxed_in": "r²SCAN", "starting_structure": "a calculated one from the Open Quantum Materials Database"}, "ground_state": {"method": "r²SCAN", "program": "dft", "energy_above_hull_meV_per_atom": 16, "magnetic_order": "none"}, "notes_on_the_results": {"notes": ["The anisotropic transition temperature is from equations that let the gap vary over the Fermi surface, and follow the density of states away from the Fermi level. At a quarter of that temperature, the middle 90% of the states at the Fermi level have gaps of 1.53 to 2.65 meV, a spread of 55% of their mean.", "With an eighth of the points on the mesh for the Fermi surface, λ comes out 5% lower, and the transition 1.5 K lower. The density of states on the mesh for the Fermi surface is 4% above the converged one, so λ is probably about as much too high. The figure that is given for the states at the Fermi level is the converged one, and not the mesh's. The phonons' own mesh wasn't refined. The phonons were calculated directly at none of the wavevectors that would double the primitive cell, so an instability there could be missed."]}, "run_times": {"this_property": ["r²SCAN single point, 2 runs (8 atoms): 7 s (5×5×5 k-mesh) and 18 s (686 k-points) on 4 vCPUs (Intel Xeon).", "r²SCAN relaxation (8 atoms, 432 k-points, 2 steps): 17 s on 4 vCPUs (Intel Xeon).", "r²SCAN DFPT electron–phonon coupling with its ground state, Boltzmann resistivity and Eliashberg equations (8 atoms, 6×6×6 k-mesh, 3×3×3 q-mesh, 18×18×18 fine k- and q-mesh): 15 min on 60 vCPUs (Intel Xeon).", "Together these used 15 vCPU-hours."]}}